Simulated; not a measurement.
{"formula": "CuSeO4·H2O", "space_group": "P-1", "property": "refractive index and optical absorption", "method": {"name": "r²SCAN by independent particles, moved to HSE06's gap, without excitons, local fields, phonons or spin–orbit coupling", "program": "dft", "known_error": "We have no test on magnets, and in our tests on 54 other crystals with direct gaps over 1.2 eV, it missed the refractive index measured below the gap by 3% on average."}, "notes": ["The onsets share the error of HSE06's gap. In our tests on nine magnetic oxides of copper, HSE06's gap was always wider than the measured one, by 1.4 eV on average.", "The remaining notes are on the crystal's structure and ground state.", "r²SCAN can choose the wrong magnetic order, or give one to a crystal that really has none."], "caution": "Some of these results are doubtful; see the notes after them.", "structure": {"cell": {"a": 5.1, "b": 5.562, "c": 7.463, "alpha": 103.17, "beta": 106.22, "gamma": 98.03}, "sites": [["Cu", "1a", 0, 0, 0], ["Cu", "1h", 0.5, 0.5, 0.5], ["H", "2i", -0.0277, 0.3287, 0.3346], ["H", "2i", 0.0906, 0.522, 0.2331], ["Se", "2i", 0.4312, 0.1269, 0.7695], ["O", "2i", 0.1302, 0.3836, 0.2899], ["O", "2i", 0.2197, 0.8082, 0.1532], ["O", "2i", 0.3043, 0.8395, 0.6255], ["O", "2i", 0.3251, 0.1794, 0.9623], ["O", "2i", 0.3316, 0.3372, 0.6557]], "relaxed_in": "r²SCAN", "starting_structure": "a measured one from the Crystallography Open Database"}, "values": {"refractive_index_at_long_wavelengths": 1.73, "electronic_permittivity": 2.98, "refractive_index_at_589_nm": 1.75, "refractive_index_at_589_nm_by_polarisation": {"at 52° from c": 1.69, "at 31° from a": 1.75, "at 41° from c": 1.81}, "birefringence_at_long_wavelengths": 0.107, "birefringence_at_589_nm": 0.117, "abbe_number": 41, "onset_of_direct_absorption_at_1_per_μm_eV": 4.39, "onset_above_band_gap_eV": 0.1, "onset_of_direct_absorption_at_10_per_μm_eV": 4.47, "direct_absorption_at_589_nm_per_μm": 0, "efficiency_of_an_ideal_solar_cell_0.5_μm_thick_by_direct_absorption_percent": 0.0}, "measured": ["Measured: refractive index 1.708 (at 589 nm, least principal value)."], "ground_state": {"method": "r²SCAN", "program": "dft", "energy_above_hull_meV_per_atom": 0, "magnetic_order": "antiferromagnetic"}, "notes_on_the_results": {"notes": ["Every transition is moved up by 2.81 eV, which makes the least direct gap 4.33 eV, as in HSE06. The band gap in HSE06 is 4.29 eV, and without phonons nothing is absorbed between the two.", "The transition across r²SCAN's least direct gap is forbidden or nearly so: its Kane energy 2|p|²/m is under 0.01 eV. No transition at that point up to 3.0 eV higher has a mean Kane energy of 1 eV.", "Some polarisation reaches 1 per μm at 4.36 eV, and at 4.77 eV all of them do, a spread of 0.41 eV. The first polarisation lies at 52° from c and the last at 21° from b, 67° apart. In between, the strongest absorption falls back to 0.04 per μm, at 4.61 eV.", "Up to 11 eV, the mean ε₂, smoothed, has peaks of 0.67 at 4.8 eV, 1.5 at 6.2 eV, 1.8 at 8.0 eV and 1.8 at 9.8 eV.", "The shift exceeds the gap that it corrects, so the strength of the absorption near the edge is uncertain. Where that absorption is strong, the index is uncertain too, even at long wavelengths. In a magnet one shift for all transitions is crude, and those within an ion's own shell, which colour many such crystals, are missing. Local fields, which are strong in a molecule or a molecular ion, would lower the index most along its bonds, and can halve the birefringence.", "The remaining notes are on the crystal's structure and ground state.", "Without a U, the gap in r²SCAN of a compound with moments on an open d shell can be several times too narrow."]}, "run_times": {"this_property": ["HSE06 single point with band energies (36 atoms, 24 k-points, bands at 5 k-points, spin-polarised): 1.8 min on 16 vCPUs (AMD EPYC).", "r²SCAN single point with independent-particle optics, 2 runs (36 atoms, 120 k-points, spin-polarised): 2.6 min (1 k-point for the optics, 48 empty bands) and 35 min (91 empty bands) on 16 vCPUs (AMD EPYC).", "Together these used 11 vCPU-hours."]}}